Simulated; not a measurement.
{"formula": "ScAu", "space_group": "Pm-3m", "property": "relaxed structure and ground state", "method": {"name": "RPBE", "program": "dft", "in_general": "The crystal is relaxed with density functional theory in a plane-wave PAW code, using RPBE, a GGA functional, with spin. DFT starts from a learned potential's guess (PET-MAD or PET-OMat) where that lies near the starting structure, and from the starting structure too where the guess goes far. A few collinear magnetic orders are tried wherever a moment survives, and the relaxation keeps the starting symmetry unless such an order lowers it. All this is at 0 K, for perfectly ordered crystals, without zero-point energy, spin–orbit coupling, a Hubbard U or long-range dispersion forces."}, "structure": {"cell": {"a": 3.439}, "sites": [["Sc", "1a", 0, 0, 0], ["Au", "1b", 0.5, 0.5, 0.5]], "relaxed_in": "RPBE", "starting_structure": "a measured one from the Crystallography Open Database", "before_relaxation": {"space_group": "Pm-3m", "cell": {"a": 3.37}, "sites": [["Sc", "1a", 0, 0, 0], ["Au", "1b", 0.5, 0.5, 0.5]]}}, "values": {"volume_Å3_per_atom": 20.33, "density_g_per_cm3": 9.88, "formation_energy_eV_per_atom": -0.796, "band_gap_eV": 0.0, "magnetic_order": "none"}, "measured": ["Measured at an unlisted temperature: a = 3.370 Å (Transactions of the Metallurgical Society of AIME 224, 1082, 1962; COD 1510291). The relaxed volume is 6.3% larger."], "notes_on_the_results": {"notes": ["Relaxed ScAu: space group Pm-3m, 2 atoms in the primitive cell, 20.33 Å³ per atom, 9.88 g/cm³", "Neighbours: Sc has 8 Au at 2.98 Å and 6 Sc at 3.44 Å. Au has 8 Sc at 2.98 Å and 6 Au at 3.44 Å.", "Formation energy: −0.796 eV per atom, from hcp Sc (space group P6_3/mmc, ferromagnetic in RPBE, unlike the real metal) and fcc Au (space group Fm-3m).", "Magnetism: no moments. No lower state came from starting with parallel or opposed spins.", "Band gap (RPBE): none, so it is a metal. The density of states at the Fermi level, averaged over about 0.1 eV, is 0.72 per eV per atom."]}, "run_times": {"this_calculation": ["RPBE single point, 13 runs: from 1 s (2 atoms, 256 k-points, spin-polarised) to 4 s (4 atoms, 686 k-points, spin-polarised, light settings) on 4 vCPUs (AMD EPYC), summing to 29 s.", "RPBE relaxation, 2 runs (2 atoms): 4 s (2,916 k-points, 5 steps) and 5 s (5,324 k-points, 4 steps) on 4 vCPUs (AMD EPYC).", "RPBE single point with band energies (2 atoms, 1,024 k-points, bands at 190 k-points): 2 s on 4 vCPUs (AMD EPYC).", "Together these used 2.7 vCPU-minutes."]}}